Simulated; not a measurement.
{"formula": "MgTe", "space_group": "P6_3mc", "property": "point defect", "of": {"defect": "F on Te's site"}, "method": {"name": "HSE06 supercell at one k-point, with the atoms held where r²SCAN+rVV10 left them after a search in PBEsol, and corrected for its size", "program": "VASP 6.6.1, with our DFT code for the band gap and the permittivities, and pydefect 0.10.1 for the correction", "known_error": "Twenty donors' levels were 0.13 eV from measured ones on average, but the eight deeper than 0.1 eV were 0.3 off and the worst 1.2."}, "notes": ["Charges from +1 to −1 were calculated, in a supercell of 48 atoms whose images lie 11.8 Å apart. There, at one mean-value k-point, away from Γ, VASP relaxed eight defect structures with PBEsol, and then, with r²SCAN+rVV10, the best at each charge that the defect held. A relaxation stops, often at its first step in the second functional, once it is predicted to gain under 4 meV more in the first or 8 meV in the second, and that gain is counted. One that runs out of steps may have up to 50 meV left. The size correction (after Kumagai and Oba) uses a static permittivity of 7.1 to 7.5 by axis.", "Only the nearest neighbours are listed, so longer bonds may be left out.", "The remaining notes are on the crystal's structure and ground state.", "The gap in r²SCAN+rVV10 is typically 20 to 30% too narrow, by our tests.", "With spin–orbit coupling a gap in r²SCAN+rVV10 is usually too narrow, so it needn't be nearer the real one than the gap without."], "caution": "Some of these results are doubtful; see the notes after them.", "structure": {"cell": {"a": 4.559, "c": 7.426}, "sites": [["Mg", "2b", "1/3", "2/3", 0], ["Te", "2b", "1/3", "2/3", 0.3762]], "relaxed_in": "r²SCAN+rVV10", "starting_structure": "a measured one from the Crystallography Open Database"}, "values": {"host_band_gap_eV": 3.38, "stable_charges": [1, -1], "transition_levels": [{"charges": "+1/-1", "above_valence_band_eV": 2.55, "below_conduction_band_eV": 0.82}]}, "ground_state": {"method": "r²SCAN+rVV10", "program": "our DFT code", "energy_above_hull_meV_per_atom": 0, "magnetic_order": "none"}, "notes_on_the_results": {"notes": ["VASP then ran HSE06 on three of the defect's structures and on the perfect cell, with the atoms held. Those are the states that were stable in r²SCAN or might become so, and the hybrid hasn't tested any other charge. The valence-band top is the perfect cell's highest level, moved by r²SCAN's step from its k-point to the true top, and the gap of 3.4 eV is HSE06's by our DFT code. These values leave out spin–orbit coupling, which narrows the ground state's gap by 0.26 eV.", "As the Fermi level rises through the gap, the defect's charge goes from +1 to −1. (+1/−1) lies 2.55 eV above the valence-band top and 0.82 eV below the conduction-band bottom. It takes more than one electron at once (negative U), and there the charge 0 lies 0.20 eV higher.", "Counting from the valence-band top, the study from r²SCAN+rVV10's energies, in the same gap, has (+1/−1) at 2.47 eV.", "At a charge of +1, it has 2 Mg at 1.92 Å, where Te had 4 Mg at 2.79 Å, and lies 1.1 Å off the site, and one Mg atom has moved 1.4 Å away from the defect's site. At a charge of −1, it has 2 Mg at 1.89 to 1.93 Å, where Te had 4 Mg at 2.79 Å, and lies 1.4 Å off the site, and 3 Mg atoms have moved 0.7 to 0.8 Å towards the defect's site.", "HSE06 often makes so wide a gap too narrow, by a few tenths of an eV or, in the widest, by over 2 eV, so levels may lie further from one edge or both than is given, and one just inside the true gap may be missed."]}, "run_times": {"this_property": ["Our DFT code, r²SCAN single point, 2 runs (4 atoms): 2 s (75 k-points) and 3 s (320 k-points) on 4 vCPUs (AMD EPYC).", "Our DFT code, r²SCAN single point with band energies, 3 runs (4 atoms): from 2 s (75 k-points, bands at 3 k-points) to 5 s (75 k-points, bands at 60 k-points) on 4 vCPUs (AMD EPYC), summing to 10 s.", "Our DFT code, HSE06 single point with band energies (4 atoms, 48 k-points, bands at 3 k-points): 14 s on 16 vCPUs (Intel Xeon).", "Our DFT code, r²SCAN DFPT Γ-point phonons, permittivity and Born charges with their ground state (4 atoms, 75 k-points, 600-point k-mesh for the field's response in a reduced basis): 68 s on 4 vCPUs (AMD EPYC).", "pydefect, finite-size charge corrections, 9 runs: 2 to 3 s each on 4 vCPUs, summing to 21 s.", "Its runs, timed or not, include those on the perfect crystal, and the semilocal search for the defect's structures."]}}